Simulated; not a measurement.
{"formula": "Cs2CaPaSe4", "space_group": "P2/m", "property": "orbital make-up of the electronic states", "method": {"name": "r²SCAN+rVV10, with Löwdin's projections of the states", "program": "our DFT code", "known_error": "In our tests on 61 crystals, our DFT code and VASP agreed within 0.05 eV on a centre and 1 point on a share nine times in ten, but another choice of orbitals often changes a share by 10 to 60% of itself, and typically moves a centre by 0.1 eV, or by 0.3 for an early metal's d and 0.7 for a metal's p."}, "notes": ["Our DFT code projects the states on free atoms' orbitals, made orthogonal by Löwdin's method, and our own script averages over energy, so counts and shares are approximate.", "A shell's centre is the mean energy of the middle 80% of its filled states, over all its element's atoms, and its marks are the means around their 10% and 90% points. Its count includes its share of the bonds, so a formally empty shell has one too.", "Energies are from the valence-band top, and states are counted down to −12 eV, or −17 for Cs 5p, Pa 6d and Se 4p. A shell may have gaps between its marks, so its centre is a mean and needn't be a level. Weight in a distant band can pull a mark far out, and the centre too.", "In reality the 5f states of Pa are much changed by spin–orbit coupling and by correlation, which are left out, so their figures are only a rough guide.", "The shares of the highest filled and the lowest empty state are means over any states that are degenerate with them. Those within 0.3 eV can differ, since a flatter band nearby can outweigh that state.", "The rest of the states lies in shells that aren't named, such as most elements' outer s, or in no orbital, as between the atoms. Most metals' empty p shells aren't projected on, so their neighbours' counts and shares take in part of that weight.", "The empty d shell of Ca is projected on for the shares, and not for the counts.", "The empty d shell of Cs isn't projected on, so the other atoms' shares take in part of that weight.", "The d shells of Ca and Pa are wide enough to take in part of the neighbours' states, so their weight in the filled states can be too high.", "These states are calculated without spin–orbit coupling, which would split Cs 5p and Se 4p.", "The remaining notes are on the crystal's structure and ground state.", "Few compounds of Pa have been made, so a missing competing phase is likelier than usual.", "A partly filled 5f shell has several states in r²SCAN, and a calculation can end in one that is up to 0.1 eV per atom above the lowest, with another gap and another ranking of the magnetic orders.", "r²SCAN puts the filled 5f levels of protactinium too high and the empty ones too low, so the real gap may be much wider than r²SCAN's.", "With spin–orbit coupling a gap in r²SCAN+rVV10 is usually too narrow, so it needn't be nearer the real one than the gap without.", "r²SCAN+rVV10 can choose the wrong magnetic order, or give one to a crystal that really has none."], "caution": "The crystal's structure or ground state is in some doubt; see the notes after the results.", "structure": {"cell": {"a": 7.418, "b": 4.339, "c": 8.666, "beta": 106.77}, "sites": [["Cs", "1a", 0, 0, 0], ["Cs", "1e", 0.5, 0.5, 0], ["Ca", "1f", 0, 0.5, 0.5], ["Pa", "1g", 0.5, 0, 0.5], ["Se", "2m", 0.2424, 0, 0.6873], ["Se", "2n", 0.2796, 0.5, 0.3115]], "relaxed_in": "r²SCAN+rVV10", "starting_structure": "a calculated one from the Alexandria database"}, "values": {"filled_shells": {"Cs 5p": {"electrons_per_atom": 6.0, "centre_eV": -9.64, "lower_mark_eV": -10.1, "upper_mark_eV": -9.3}, "Pa 6d": {"electrons_per_atom": 2.4, "centre_eV": null, "lower_mark_eV": null, "upper_mark_eV": -2.6}, "Pa 5f": {"electrons_per_atom": 1.8, "centre_eV": -0.96, "lower_mark_eV": -2.7, "upper_mark_eV": 0.0}, "Se 4p": {"electrons_per_atom": 4.9, "centre_eV": -2.75, "lower_mark_eV": -3.9, "upper_mark_eV": -1.9}}, "shares_within_0.3_eV_of_the_valence_band_top_percent": {"Pa 5f": 99, "the rest": 1}, "shares_within_0.3_eV_of_the_conduction_band_bottom_percent": {"Pa 5f": 69, "Pa 6d": 17, "Se 4p": 4, "Ca 3d": 2, "the rest": 9}, "shares_of_the_highest_filled_state_percent": {"Pa 5f": 99, "Se 4p": 1}, "shares_of_the_lowest_empty_state_percent": {"Pa 6d": 55, "Ca 3d": 7, "Se 4p": 4, "the rest": 34}}, "ground_state": {"method": "r²SCAN+rVV10", "program": "our DFT code", "energy_above_hull_meV_per_atom": 0, "magnetic_order": "antiferromagnetic"}, "notes_on_the_results": {"notes": ["Part of Pa 6d lies far down, among the s bands, which pull its lower mark down to −13.0 eV, and can pull its centre too, which comes out at −4.63 eV, so neither is given as a value.", "The highest energy at which Cs 5p holds most of the states is −9.20 eV, and the next band begins 4.70 eV above that.", "The remaining notes are on the crystal's structure and ground state.", "The ground state's moments on protactinium are the spins alone, without the orbital moments that spin–orbit coupling brings. The real moments on protactinium, and their order, may be quite different, or they may vanish."]}, "run_times": {"this_property": ["Our DFT code, r²SCAN+rVV10 single point with density of states, 2 runs (16 atoms, 4×4×4 k-mesh, 8×8×8 k-mesh for the density of states, spin-polarised): 2.5 to 3.6 min each on 16 vCPUs (Intel Xeon).", "Of these, the runs added for the analysis of the shells (methods run: r²SCAN+rVV10) used 41 vCPU-minutes.", "Of these, the runs added for the analysis of the band edges (methods run: r²SCAN+rVV10) used 57 vCPU-minutes.", "A calculation may also rest on runs that weren't added for it."]}}